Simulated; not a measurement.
{"formula": "Cd3ZnTe4", "space_group": "I-42m", "property": "point defect", "of": {"defect": "Al on Zn's site"}, "method": {"name": "HSE06 supercell at one k-point, with the atoms held where r²SCAN+rVV10 left them after a search in PBEsol, and corrected for its size", "program": "VASP 6.6.1, with our DFT code for the band gap and the permittivities, and pydefect 0.10.1 for the correction", "known_error": "Twenty donors' levels were 0.13 eV from measured ones on average, but the eight deeper than 0.1 eV were 0.3 off and the worst 1.2."}, "notes": ["Charges from +1 to −1 were calculated, in a supercell of 48 atoms whose images lie 12.0 Å apart. There, at one mean-value k-point, away from Γ, VASP relaxed eight defect structures with PBEsol, and then, with r²SCAN+rVV10, the best at each charge that the defect held. A relaxation stops, often at its first step in the second functional, once it is predicted to gain under 4 meV more in the first or 8 meV in the second, and that gain is counted. One that runs out of steps may have up to 50 meV left. The size correction (after Kumagai and Oba) uses a static permittivity of 10.4 to 10.5 by axis.", "Only the nearest neighbours are listed, so longer bonds may be left out.", "A shallow level's depth isn't the hybrid's own, since the model takes its mass and permittivity from the study in r²SCAN.", "The remaining notes are on the crystal's structure and ground state.", "The gap in r²SCAN+rVV10 is typically 20 to 30% too narrow, by our tests.", "With spin–orbit coupling a gap in r²SCAN+rVV10 is usually too narrow, so it needn't be nearer the real one than the gap without."], "structure": {"cell": {"a": 6.409, "c": 12.79}, "sites": [["Cd", "2a", 0, 0, 0], ["Cd", "4d", 0, 0.5, 0.25], ["Zn", "2b", 0, 0, 0.5], ["Te", "8i", 0.2377, 0.2377, 0.3803]], "relaxed_in": "r²SCAN+rVV10", "starting_structure": "a calculated one from the Alexandria database"}, "values": {"host_band_gap_eV": 1.71, "stable_charges": [1, 0], "transition_levels": [{"charges": "+1/0", "above_valence_band_eV": 1.7, "below_conduction_band_eV": 0.01, "kind": "shallow donor"}]}, "ground_state": {"method": "r²SCAN+rVV10", "program": "our DFT code", "energy_above_hull_meV_per_atom": 4, "magnetic_order": "none"}, "notes_on_the_results": {"notes": ["VASP then ran HSE06 on two of the defect's structures and on the perfect cell, with the atoms held. Those are the states that were stable in r²SCAN or might become so, and the hybrid hasn't tested any other charge. The valence-band top is the perfect cell's highest level, moved by r²SCAN's step from its k-point to the true top, and the gap of 1.7 eV is HSE06's by our DFT code. These values leave out spin–orbit coupling, which narrows the ground state's gap by 0.27 eV.", "As the Fermi level rises through the gap, the defect's charge goes from +1 to 0. (+1/0) is shallow: no deeper state of its electron was found, and a hydrogen-like model with a calculated band mass of 0.11 free-electron masses binds it by roughly 0.014 eV. No negative state was found to be stable in the gap.", "Counting from the valence-band top, the study from r²SCAN+rVV10's energies, in the same gap, has (+1/0) shallow, about 0.014 eV from the conduction-band bottom by a hydrogen-like model.", "At a charge of +1, it has 4 Te at 2.65 Å, where Zn had 4 Te at 2.64 Å.", "At a charge of −1 the extra electrons spread widely from each of the search's usual starting structures that settled in PBEsol, whose conduction band lies too low. So three distorted starting structures were relaxed again at a k-point where that band lies 0.50 eV higher. The lowest structure that kept those electrons localised was relaxed in r²SCAN+rVV10 at the usual k-point, and kept them there too."]}, "run_times": {"this_property": ["Our DFT code, r²SCAN single point, 2 runs (8 atoms): 5 s (32 k-points) and 12 s (147 k-points) on 4 vCPUs (Intel Xeon).", "Our DFT code, r²SCAN single point with band energies, 3 runs (8 atoms): from 6 s (32 k-points, bands at 3 k-points) to 19 s (32 k-points, bands at 39 k-points) on 4 vCPUs, summing to 40 s.", "Our DFT code, HSE06 single point (8 atoms, 75 k-points): 46 s on 16 vCPUs (Intel Xeon).", "Our DFT code, r²SCAN DFPT Γ-point phonons, permittivity and Born charges with their ground state (8 atoms, 5×5×5 k-mesh, 7×7×7 k-mesh for the density and further k-points of its own for the field's response): 4.1 min on 4 vCPUs (Intel Xeon 6975P-C).", "pydefect, finite-size charge corrections, 10 runs: 2 to 4 s each on 4 vCPUs, summing to 32 s.", "Its runs, timed or not, include those on the perfect crystal, and the semilocal search for the defect's structures."]}}